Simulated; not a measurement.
{"formula": "CdGa4Sb4Se", "space_group": "R3m", "property": "point defect", "of": {"defect": "Ga on Cd's site"}, "method": {"name": "HSE06 supercell at one k-point, with the atoms held where r²SCAN+rVV10 left them after a search in PBEsol, and corrected for its size", "program": "VASP 6.6.1, with our DFT code for the band gap and the permittivities, and pydefect 0.10.1 for the correction"}, "notes": ["Only the nearest neighbours are listed, so longer bonds may be left out.", "A shallow level's depth isn't the hybrid's own, since the model takes its mass and permittivity from the study in r²SCAN.", "The remaining notes are on the crystal's structure and ground state.", "The ground state's two gaps alone don't show whether spin–orbit coupling has inverted the bands.", "With spin–orbit coupling a gap in r²SCAN+rVV10 is usually too narrow, unless the bands are inverted, so it needn't be nearer the real one than the gap without."], "caution": "Some of these results are doubtful; see the notes after them.", "structure": {"cell": {"a": 4.312, "c": 53.007}, "sites": [["Cd", "3a", 0, 0, 0], ["Ga", "3a", 0, 0, 0.1981], ["Ga", "3a", 0, 0, 0.3986], ["Ga", "3a", 0, 0, 0.5979], ["Ga", "3a", 0, 0, 0.7982], ["Sb", "3a", 0, 0, 0.1481], ["Sb", "3a", 0, 0, 0.5479], ["Sb", "3a", 0, 0, 0.7481], ["Sb", "3a", 0, 0, 0.9478], ["Se", "3a", 0, 0, 0.3526]], "relaxed_in": "r²SCAN+rVV10", "starting_structure": "a calculated one, made by putting other elements into a structure from the Materials Project or the Crystallography Open Database and relaxing it with the learned potential PET-OMat"}, "values": {"host_band_gap_eV": 0.8, "stable_charges": [1, 0], "transition_levels": [{"charges": "+1/0", "above_valence_band_eV": 0.8, "below_conduction_band_eV": 0.0, "kind": "shallow donor"}]}, "ground_state": {"method": "r²SCAN+rVV10", "program": "our DFT code", "energy_above_hull_meV_per_atom": 7, "magnetic_order": "none"}, "notes_on_the_results": {"notes": ["Charges from +1 to −1 were calculated, in a supercell of 70 atoms whose images lie 11.4 Å apart. There, at one mean-value k-point, away from Γ, VASP relaxed twelve defect structures with PBEsol, and then, with r²SCAN+rVV10, the best at each charge that the defect held. A relaxation stops, often at its first step in the second functional, once it is predicted to gain under 4 meV more in the first or 8 meV in the second, and that gain is counted. One that runs out of steps may have up to 50 meV left. The size correction (after Kumagai and Oba) uses a static permittivity of 13.3, from our DFT code's perturbation theory with r²SCAN. That functional gives this crystal a direct gap of only 0.47 eV, so the permittivity is a rough one, from a coarse k-mesh that avoids the points of high symmetry.", "VASP then ran HSE06 on three of the defect's structures and on the perfect cell, with the atoms held. Those are the states that were stable in r²SCAN or might become so, and the hybrid hasn't tested any other charge. The valence-band top is the perfect cell's highest level, moved by r²SCAN's step from its k-point to the true top, and the gap of 0.8 eV is HSE06's by our DFT code. These values leave out spin–orbit coupling, which narrows the ground state's gap by 0.21 eV.", "As the Fermi level rises through the gap, the defect's charge goes from +1 to 0. (+1/0) is shallow: no deeper state of its electron was found, and a hydrogen-like model with a calculated band mass of 0.076 free-electron masses binds it by under 0.01 eV. No negative state was found to be stable in the gap (though the crossing (+1/−1) lies only 0.20 eV inside the conduction band).", "Counting from the valence-band top, the study from r²SCAN+rVV10's energies, in the same gap, has (+1/0) shallow, under 0.01 eV from the conduction-band bottom by a hydrogen-like model.", "At a charge of +1, it has 3 Se at 2.53 Å and 1 Sb at 2.69 Å, where Cd had 3 Se at 2.69 Å and 1 Sb at 2.77 Å.", "In HSE06 some of the charge is in a band at a charge of 0, so that state is left out.", "These further numbers aren't settled. A state at a charge of 0 isn't counted, since some of the charge is in a band. If it is counted, then by HSE06's own states, at +1, 0 and −1, (+1/0) lies 0.29 eV inside the conduction band. The energy of so spread an electron depends on the cell. At its one k-point, the perfect crystal's lowest empty level lies 0.62 eV above the conduction-band bottom, and the electron gains up to 0.07 eV by exchange with itself.", "The remaining notes are on the crystal's structure and ground state.", "In r²SCAN+rVV10, a gap as narrow as this crystal's is often half the real one, or less."], "on_the_method": {"known_error": "This sort of defect wasn't checked systematically, but donors' levels deeper than 0.1 eV were 0.3 eV from measured ones on average, and anion vacancies' 0.5 eV."}}, "run_times": {"this_property": ["Our DFT code, r²SCAN single point, 2 runs (10 atoms): 5 s (49 k-points) and 10 s (169 k-points) on 4 vCPUs (AMD EPYC 9R45).", "Our DFT code, r²SCAN single point with band energies, 2 runs (10 atoms, 100 k-points): 11 s (bands at 20 k-points) and 19 s (bands at 55 k-points) on 4 vCPUs.", "Our DFT code, HSE06 single point with band energies (10 atoms, 64 k-points, bands at 3 k-points): 2.7 min on 16 vCPUs (AMD EPYC).", "Our DFT code, r²SCAN single point with band energies (10 atoms, 100 k-points, bands at 4 k-points): 11 s on 4 vCPUs (AMD EPYC).", "Our DFT code, r²SCAN DFPT permittivity and Born charges with their ground state (10 atoms, 25 k-points): 5.5 min on 4 vCPUs (AMD EPYC).", "Our DFT code, r²SCAN DFPT Γ-point phonons with their ground state (10 atoms, 25 k-points): 6.0 min on 16 vCPUs (AMD EPYC).", "pydefect, finite-size charge corrections, 13 runs: 2 to 4 s each on 4 vCPUs, summing to 38 s.", "Its runs, timed or not, include those on the perfect crystal, and the semilocal search for the defect's structures."]}}